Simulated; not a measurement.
{"case": "Se in place of Si at the interface of TiN(001) on Si(001)", "method": "The results below are calculated by density functional theory, and not measured. Each follows the name of its functional. The learned potential PET-MAD relaxed 184 starting structures. From its lowest, undistorted sites and displacements of the best, r²SCAN in our DFT code (PAW, 500 eV, Gaussian smearing of 0.1 eV) relaxed 19 to 0.02 eV/Å on a shifted 3×3 k-mesh, and gave the listed sites' values on 5×5. The slab has a dipole correction. Its two ends are held, at the distance that PET-MAD's relaxation or else the clean cell gave, unless r²SCAN's stress across it was over 0.3 GPa and so reset that. HSE06, also in our DFT code, ran on the whole cell at r²SCAN's structures. Its value is its difference from r²SCAN on 2×2, added to r²SCAN's. Taking that on 2×2 with another shift instead moves the energies and shifts that are given by up to 0.04 eV. For 3 of HSE06's sites our DFT code warned that a state with a gap or unpaired electrons might lie lower, which wasn't pursued. Band edges are the bulk crystal's in the same functional, placed in the cell by the potential at its atoms. For the lower density, only each region's lowest site, and any undistorted rival of a distorted one, were relaxed again by r²SCAN in a wider cell, with spin where they had it and values on 3×3. The meshes leave a change of under about 0.03 eV between the densities unresolved. A site has spin only where a moment is given. Nothing has spin–orbit coupling.", "check_against_measurements": "This method failed its check against measurements: r²SCAN missed 14 segregation and partition energies at silicides and germanides by 0.46 eV (root mean square), against 0.28 eV for guessing zero, though nearly all of those rest on one study each and about half weren't at equilibrium. Its shifts at the lowest site missed 22 measured changes in the effective barrier, mostly at unknown densities of dopant, by 0.26 eV, against 0.29 eV for guessing no change, and had the right sign for only 11 of the 15 that were 0.1 eV or more. No measurement tested the segregation energy from the semiconductor's interior, which site is lowest, the barriers themselves, or any value in HSE06 or at the lower density.", "numerical_checks": "In 24 cases at contacts, r²SCAN single points in VASP came within 0.08 eV of our DFT code's for one segregation energy each and any shift, and a finer k-mesh moved those by up to 0.04 eV. A longer search found no lower site for that energy but for a form of Se in Si that only a dense sheet can take. A slab thinner by a fifth moved four dopants' energies at one contact by up to 0.07 eV from the semiconductor's interior and 0.13 eV from the metal's.", "limits": "This is one ordered interface at 0 K, with one dopant atom in each cell. It has no steps, dislocations, vacancies, clusters or second phases, which can dominate a real sample, and nothing tests whether so much of the dopant would dissolve.", "interface": "Calculated figures here are r²SCAN's, unless another method is named. TiN (rock salt, space group Fm-3m, with a = 4.23 Å before straining) is laid with its (001) face on Si(001), and its [1 0 0] direction along the semiconductor's [3 1 0]. The semiconductor has r²SCAN's own lattice, and the contact is strained to fit it, by +1.7% both along that direction and across it. That leaves it under a mean tension of 7.1 GPa, which a relaxed film lacks. That stress lowers a dopant's energy inside the contact by about 0.22 eV for each 5 Å³ that it adds, and does the opposite for one that shrinks the crystal. This orientation was picked because it fits a small cell, and needn't be the one in which a real film grows. The Si ends in a plane of 5 Si, with 2 bonds between those atoms. The next plane has 8 Ti and 8 N, and the one over it 8 Ti and 8 N. The bonds from the semiconductor to the contact, up to 1.2 times the sum of the covalent radii, are 6 Si–Ti of 2.56 to 2.91 Å and 2 Si–N of 1.84 to 1.86 Å. The slab has 30 Å of the semiconductor under 15 Å of the contact. The contact's far face is held on the strained crystal's sites, and is bare. Hydrogen closes every bond of the semiconductor's far face. The learned potential PET-MAD searched over where the contact begins and how the two lie, and r²SCAN relaxed 2 of its lowest structures. The lowest of those was taken. Short anneals with that potential then found no lower arrangement of the same atoms, and in r²SCAN another is only 0.18 eV higher. The search may have missed a lower structure, and kept only abrupt ones, so any mixing or further reaction of the two crystals is left out. The structure wasn't compared with a measured one.", "definitions": "The segregation energy is that of the cell with Se on the lowest site found at the interface, less that with it on the lowest found in one side's interior, both in place of Si. It is negative where the dopant prefers the interface, which reaches from about 4.0 Å under the boundary to 4.3 Å over it. The boundary is the height at which Si, below, meets TiN. The energies in sites count from that lowest site at the interface. Every cell is neutral and has one dopant, so in an interior too the dopants form a sheet. Its carriers can pass to the other side, 1 to 2 nm away, so that reference isn't a bulk crystal's at a set Fermi level. The shift is the doped cell's barrier for electrons less the clean cell's, from the electrostatic potential at the deep atoms of each side, so that it includes any band bending in the first 1 to 2 nm. The barrier for holes changes by as much the other way. A barrier lies between the Fermi level and a band edge of bulk Si, and is negative where the Fermi level is in that band. Se was also tried as an interstitial, with DFT only where the potential put that near the lowest. Sites that replace different atoms are compared at the chemical potentials that the crystals Si and TiN set. It wasn't tried in place of Ti or N, where it may lie lower.", "warnings": ["HSE06 had a coarse k-mesh here, on which other contacts' shifts were up to about 0.1 eV off.", "Some of these results are doubtful; see the notes after them."], "dopant_density_in_1e14_per_cm2": 1.35, "segregation_energy_eV": {"from the interior of Si": {"r2SCAN": -2.98, "HSE06": -3.16}}, "electron_barrier_shift_eV": {"r2SCAN": 0.04, "HSE06": 0.03}, "lowest_site_at_the_interface": {"relaxed_in": "r2SCAN", "place": "the first atomic layer of Si", "sort": "in place of Si", "height_over_the_boundary_A": -1.3, "neighbours": "2 Si at 2.33 to 2.40 Å and 2 Ti at 2.89 to 3.28 Å", "replaces_atom": 110, "moved_off_that_site_A": 0.8}, "barriers_eV": {"r2SCAN": {"clean": {"for electrons": 0.54, "for holes": 0.24}, "doped": {"for electrons": 0.58, "for holes": 0.2}}, "HSE06": {"clean": {"for electrons": 0.68, "for holes": 0.47}, "doped": {"for electrons": 0.71, "for holes": 0.44}}}, "at_a_lower_density_in_r2SCAN": {"dopant_density_in_1e14_per_cm2": 0.67, "segregation_energy_eV": {"from the interior of Si": -2.73}, "electron_barrier_shift_eV": 0.02, "neighbours_at_the_interface": "2 Si at 2.32 to 2.40 Å and 2 Ti at 2.87 to 3.30 Å"}, "sites": [{"relaxed_in": "r2SCAN", "place": "the interior of Si", "sort": "in place of Si", "height_over_the_boundary_A": -16.0, "neighbours": "4 Si at 2.54 to 2.55 Å", "replaces_atom": 54, "counts_as_the_interface": false, "energy_eV": {"r2SCAN": 2.98, "HSE06": 3.16}, "raises_the_upper_ends_levels_against_the_lowers_by_eV": {"r2SCAN": 0.51}}, {"relaxed_in": "r2SCAN", "place": "the seventh atomic layer of Si", "sort": "in place of Si", "height_over_the_boundary_A": -9.2, "neighbours": "4 Si at 2.54 to 2.55 Å", "replaces_atom": 69, "counts_as_the_interface": false, "energy_eV": {"r2SCAN": 2.9}, "raises_the_upper_ends_levels_against_the_lowers_by_eV": {"r2SCAN": 0.48}}, {"relaxed_in": "r2SCAN", "place": "the third atomic layer of Si", "sort": "in place of Si", "height_over_the_boundary_A": -3.9, "neighbours": "3 Si at 2.38 to 2.42 Å", "replaces_atom": 118, "largest_move_of_another_atom_A": 1.0, "counts_as_the_interface": true, "energy_eV": {"r2SCAN": 1.76, "HSE06": 1.74}, "electron_barrier_shift_eV": {"r2SCAN": -0.48, "HSE06": -0.57}}, {"relaxed_in": "r2SCAN", "place": "the first atomic layer of Si", "sort": "in place of Si", "height_over_the_boundary_A": -1.4, "neighbours": "3 Si at 2.40 to 2.55 Å and 1 Ti at 2.70 Å", "replaces_atom": 115, "counts_as_the_interface": true, "energy_eV": {"r2SCAN": 0.66}, "electron_barrier_shift_eV": {"r2SCAN": -0.48}}, {"relaxed_in": "r2SCAN", "place": "the first atomic layer of Si", "sort": "in place of Si", "height_over_the_boundary_A": -1.4, "neighbours": "3 Si at 2.42 to 2.54 Å and 1 Ti at 2.68 Å", "replaces_atom": 125, "counts_as_the_interface": true, "energy_eV": {"r2SCAN": 0.75}, "electron_barrier_shift_eV": {"r2SCAN": -0.46}}, {"relaxed_in": "r2SCAN", "place": "the first atomic layer of Si", "sort": "in place of Si", "height_over_the_boundary_A": -1.3, "neighbours": "2 Si at 2.33 to 2.40 Å and 2 Ti at 2.89 to 3.28 Å", "replaces_atom": 110, "moved_off_that_site_A": 0.8, "counts_as_the_interface": true, "energy_eV": {"r2SCAN": 0.0, "HSE06": 0.0}, "electron_barrier_shift_eV": {"r2SCAN": 0.04, "HSE06": 0.03}}, {"relaxed_in": "r2SCAN", "place": "the first atomic layer of Si", "sort": "in place of Si", "height_over_the_boundary_A": -1.3, "neighbours": "2 Si at 2.37 to 2.39 Å and 2 Ti at 2.81 to 2.84 Å", "replaces_atom": 120, "largest_move_of_another_atom_A": 0.9, "counts_as_the_interface": true, "energy_eV": {"r2SCAN": 0.71}, "electron_barrier_shift_eV": {"r2SCAN": -0.18}}], "change_in_an_electrons_potential_energy": {"about": "In r²SCAN, with the dopant on that lowest site: the median over the other atoms in slices of 4 Å, against the deep atoms of Si.", "height_over_the_boundary_A": [-30, -26, -21, -18, -15, -11, -6, -3, 2, 6, 11, 15], "eV": [0.0, 0.0, 0.0, 0.0, 0.0, 0.0, 0.0, -0.02, -0.07, -0.05, -0.05, -0.04]}, "structures": {"about": "Cartesian positions in Å, both relaxed in r²SCAN. The doped one has the lowest site at the interface, and began from PET-MAD's relaxed structure. Atoms count from 1.", "cell": [[3.8496, 7.6993, 0.0], [-7.6993, 3.8496, 0.0], [0.0, 0.0, 61.0836]], "boundary_z": 38.74, "held_atoms": [1, 2, 9, 10, 17, 18, 25, 26, 33, 34, 41, 42, 43, 44, 45, 46, 47, 48, 49, 50, 180, 181, 182, 183, 190, 191, 192, 193, 200, 201, 202, 203, 210, 211, 212, 213, 220, 221, 222, 223, 230, 231, 232, 233, 240, 241, 242, 243, 250, 251, 252, 253], "clean": ["Si 1.914 4.133 7.873", "Si -3.861 3.785 9.159", "Si -3.861 5.714 10.517", "Si -1.936 1.902 11.876", "Si -1.936 3.827 13.236", "Si -3.861 11.524 14.596", "Si -0.011 1.899 15.957", "Si -1.936 9.599 17.317", "Si 1.914 7.982 7.873", "Si -3.861 7.634 9.159", "Si -3.861 9.564 10.517", "Si -1.936 5.752 11.876", "Si -1.936 7.677 13.236", "Si -0.011 3.824 14.596", "Si -0.011 5.749 15.957", "Si -5.786 5.750 17.317", "Si -1.936 4.133 7.873", "Si -3.861 11.484 9.159", "Si -0.011 1.864 10.517", "Si -1.936 9.601 11.876", "Si -5.786 3.827 13.236", "Si -0.011 7.674 14.596", "Si -0.011 9.599 15.957", "Si 1.914 5.750 17.317", "Si -1.936 7.982 7.873", "Si -0.011 3.785 9.159", "Si -0.011 5.714 10.518", "Si -5.786 5.752 11.876", "Si 1.914 3.827 13.236", "Si -3.861 3.824 14.596", "Si -3.861 5.749 15.957", "Si -1.936 1.900 17.317", "Si -5.786 4.133 7.873", "Si -0.011 7.634 9.159", "Si -0.011 9.563 10.517", "Si 1.914 5.752 11.876", "Si 1.914 7.677 13.236", "Si -3.861 7.674 14.596", "Si -3.861 9.599 15.957", "Si -1.936 5.750 17.317", "H 1.915 5.606 7.671", "H -5.786 7.416 6.500", "H -1.936 1.756 7.670", "H 1.914 7.415 6.500", "H -1.935 3.566 6.500", "H -1.937 5.606 7.671", "H -1.935 9.455 7.669", "H -1.936 7.415 6.500", "H -5.785 5.606 7.670", "H -5.785 3.566 6.500", "Si -5.786 3.825 18.677", "Si -0.011 7.674 20.039", "Si -0.011 9.599 21.399", "Si 1.915 5.751 22.760", "Si 1.915 7.676 24.121", "Si -3.861 7.675 25.482", "Si -3.862 9.599 26.844", "Si -1.931 5.741 28.196", "Si -1.934 7.659 29.558", "Si -0.016 3.816 30.934", "Si 1.914 3.825 18.678", "Si -3.861 3.825 20.038", "Si -3.861 5.749 21.398", "Si -1.936 1.901 22.760", "Si -1.936 3.825 24.122", "Si -3.859 11.525 25.483", "Si -0.005 1.902 26.842", "Si -1.939 9.595 28.207", "Si -5.783 3.824 29.566", "Si -0.009 7.675 30.918", "Si 1.913 7.675 18.677", "Si -3.861 7.674 20.038", "Si -3.861 9.600 21.397", "Si -1.937 5.749 22.760", "Si -1.938 7.676 24.118", "Si -0.008 3.824 25.478", "Si -0.011 5.751 26.834", "Si -5.781 5.755 28.209", "Si 1.908 3.840 29.565", "Si -3.853 3.817 30.923", "Si -1.936 3.825 18.677", "Si 3.838 7.675 20.037", "Si -0.012 1.901 21.398", "Si -1.937 9.600 22.758", "Si -5.787 3.825 24.118", "Si -0.014 7.677 25.477", "Si -0.017 9.600 26.839", "Si 1.908 5.758 28.200", "Si 1.912 7.689 29.554", "Si -3.861 7.680 30.913", "Si -1.936 7.675 18.678", "Si -0.011 3.826 20.038", "Si -0.011 5.750 21.400", "Si -5.786 5.750 22.758", "Si -5.783 7.674 24.118", "Si -3.864 3.826 25.480", "Si -3.860 5.749 26.842", "Si -1.937 1.904 28.191", "Si -1.932 3.818 29.560", "Si 3.833 7.691 30.916", "Si -0.006 5.750 32.273", "Si -5.789 5.695 33.697", "Si -5.741 7.621 35.017", "Si -3.733 3.901 36.482", "Si -2.963 5.871 37.786", "Si -0.008 9.591 32.292", "Si 1.953 5.672 33.599", "Si 1.962 7.546 34.968", "Si -3.819 7.685 36.459", "Si -4.519 9.461 37.886", "Si -3.897 5.752 32.265", "Si -1.945 1.863 33.666", "Si -1.974 3.901 34.882", "Si 3.793 7.596 36.510", "Si -0.721 1.951 37.392", "Si -3.832 9.616 32.261", "Si -1.969 5.829 33.581", "Si -1.963 7.769 34.954", "Si -0.063 3.838 36.191", "Si -0.361 5.757 37.490", "Si -0.013 1.894 32.314", "Si -1.927 9.694 33.662", "Si -5.761 3.837 35.187", "Si -0.009 7.681 36.215", "Si -3.103 1.850 37.394", "Ti -3.265 11.116 39.940", "N -3.273 6.156 39.576", "Ti -4.254 9.092 41.889", "N -4.216 4.264 41.935", "Ti -5.172 7.151 44.004", "N -1.339 10.040 44.079", "Ti -2.174 8.205 39.939", "N -2.282 3.321 39.925", "Ti -3.243 6.187 41.915", "N 0.590 9.084 41.991", "Ti -4.233 4.269 44.041", "N -0.373 7.150 44.073", "Ti 0.635 9.079 39.910", "N 0.604 4.201 39.901", "Ti -0.355 7.158 41.972", "N -0.377 2.329 41.990", "Ti -1.345 5.231 44.060", "N 2.508 8.107 44.085", "Ti 1.414 6.198 39.751", "N -6.136 5.215 39.842", "Ti 0.592 4.277 41.978", "N -3.269 11.005 41.937", "Ti -0.367 2.331 44.083", "N -4.231 9.076 44.028", "Ti -5.302 7.080 39.928", "N -1.349 10.057 39.869", "Ti -6.168 5.240 41.971", "N -2.304 8.118 41.919", "Ti -3.266 10.995 44.045", "N -3.260 6.191 44.039", "Ti -4.230 4.161 39.938", "N -0.396 7.240 39.908", "Ti -1.325 10.029 41.971", "N -1.330 5.224 41.949", "Ti -2.305 8.112 44.018", "N -2.299 3.304 44.088", "Ti -1.272 5.145 39.907", "N 2.490 8.087 39.914", "Ti -2.272 3.283 42.001", "N 1.547 6.181 41.914", "Ti 0.589 9.085 44.088", "N 0.589 4.263 44.076", "Ti -0.381 2.341 39.912", "N -4.165 9.104 39.673", "Ti 2.481 8.090 41.983", "N -5.184 7.148 41.913", "Ti 1.546 6.180 44.089", "N -6.149 5.225 44.077", "Ti -6.142 5.226 46.181", "N -2.302 8.113 46.146", "Ti -3.265 11.001 48.260", "N -3.265 6.190 48.271", "Ti -4.226 9.077 50.367", "N -4.226 4.264 50.373", "Ti -5.188 7.151 52.482", "N -1.338 10.038 52.482", "Ti -6.150 5.226 54.584", "N -2.300 8.113 54.584", "Ti -1.346 10.042 46.184", "N -1.339 5.227 46.161", "Ti -2.299 8.114 48.263", "N -2.303 3.304 48.284", "Ti -3.263 6.188 50.359", "N 0.586 9.075 50.373", "Ti -4.225 4.263 52.482", "N -0.376 7.151 52.482", "Ti -1.338 10.038 54.584", "N -1.338 5.226 54.584", "Ti -2.306 3.307 46.174", "N 1.550 6.188 46.165", "Ti 0.587 9.073 48.261", "N 0.589 4.264 48.280", "Ti -0.374 7.151 50.381", "N -0.375 2.339 50.373", "Ti -1.338 5.226 52.482", "N 2.512 8.113 52.482", "Ti -2.300 3.301 54.584", "N 1.549 6.188 54.584", "Ti 2.517 8.108 46.173", "N -5.186 7.152 46.142", "Ti 1.548 6.187 48.251", "N -6.147 5.226 48.279", "Ti 0.587 4.264 50.379", "N -3.262 11.000 50.373", "Ti -0.376 2.339 52.482", "N -4.225 9.076 52.482", "Ti 2.512 8.113 54.584", "N -5.188 7.151 54.584", "Ti -4.223 9.068 46.177", "N -4.225 4.265 46.152", "Ti -5.189 7.150 48.266", "N -1.340 10.038 48.279", "Ti -6.152 5.225 50.368", "N -2.301 8.113 50.373", "Ti -3.263 11.000 52.482", "N -3.263 6.188 52.482", "Ti -4.225 9.076 54.584", "N -4.225 4.264 54.584", "Ti -3.266 6.192 46.184", "N 0.586 9.075 46.175", "Ti -4.225 4.263 48.262", "N -0.379 7.150 48.282", "Ti -1.337 10.037 50.367", "N -1.339 5.226 50.372", "Ti -2.300 8.113 52.482", "N -2.300 3.301 52.482", "Ti -3.263 6.188 54.584", "N 0.587 9.076 54.584", "Ti -0.383 7.153 46.168", "N -0.375 2.338 46.175", "Ti -1.338 5.227 48.262", "N 2.513 8.112 48.284", "Ti -2.300 3.300 50.382", "N 1.549 6.188 50.369", "Ti 0.587 9.076 52.482", "N 0.587 4.263 52.482", "Ti -0.376 7.151 54.584", "N -0.376 2.339 54.584", "Ti 0.592 4.261 46.172", "N -3.265 10.998 46.151", "Ti -0.376 2.342 48.261", "N -4.224 9.073 48.274", "Ti 2.510 8.113 50.382", "N -5.187 7.150 50.374", "Ti 1.549 6.188 52.482", "N -6.150 5.226 52.482", "Ti 0.587 4.264 54.584", "N -3.263 11.000 54.584"], "doped": ["Si 1.914 4.133 7.540", "Si -3.861 3.785 8.825", "Si -3.870 5.719 10.187", "Si -1.948 1.926 11.547", "Si -1.956 3.856 12.910", "Si -3.883 11.567 14.272", "Si -0.041 1.948 15.635", "Si -1.969 9.663 16.998", "Si 1.914 7.982 7.539", "Si -3.861 7.634 8.825", "Si -3.871 9.568 10.186", "Si -1.948 5.776 11.548", "Si -1.956 7.706 12.910", "Si -0.034 3.868 14.272", "Si -0.042 5.798 15.635", "Si -5.818 5.813 16.998", "Si -1.936 4.133 7.540", "Si -3.861 11.484 8.825", "Si -0.021 1.869 10.187", "Si -1.948 9.625 11.547", "Si -5.805 3.856 12.910", "Si -0.034 7.718 14.272", "Si -0.041 9.648 15.635", "Si 1.881 5.814 16.998", "Si -1.936 7.982 7.539", "Si -0.011 3.785 8.826", "Si -0.021 5.719 10.187", "Si -5.798 5.775 11.547", "Si 1.894 3.856 12.910", "Si -3.883 3.868 14.272", "Si -3.891 5.798 15.635", "Si -1.969 1.964 16.998", "Si -5.786 4.133 7.540", "Si -0.011 7.634 8.825", "Si -0.021 9.568 10.186", "Si 1.902 5.776 11.548", "Si 1.894 7.705 12.910", "Si -3.883 7.718 14.272", "Si -3.891 9.647 15.635", "Si -1.969 5.814 16.998", "H 1.915 5.606 7.338", "H -5.786 7.416 6.167", "H -1.936 1.756 7.336", "H 1.914 7.415 6.167", "H -1.935 3.566 6.167", "H -1.937 5.606 7.337", "H -1.935 9.455 7.336", "H -1.936 7.415 6.167", "H -5.785 5.606 7.337", "H -5.785 3.566 6.167", "Si -5.826 3.894 18.361", "Si -0.054 7.759 19.724", "Si -0.062 9.688 21.087", "Si 1.861 5.855 22.451", "Si 1.853 7.785 23.814", "Si -3.924 7.799 25.178", "Si -3.932 9.728 26.543", "Si -2.007 5.883 27.893", "Si -2.011 7.811 29.249", "Si -0.103 3.969 30.634", "Si 1.873 3.894 18.361", "Si -3.904 3.908 19.723", "Si -3.912 5.838 21.086", "Si -1.989 2.005 22.450", "Si -1.997 3.936 23.812", "Si -3.924 11.649 25.179", "Si -0.082 2.034 26.539", "Si -2.008 9.746 27.904", "Si -5.874 3.984 29.264", "Si -0.098 7.825 30.619", "Si 1.873 7.744 18.361", "Si -3.904 7.758 19.723", "Si -3.912 9.689 21.086", "Si -1.990 5.854 22.448", "Si -1.999 7.784 23.811", "Si -0.073 3.951 25.173", "Si -0.079 5.881 26.535", "Si -5.860 5.903 27.904", "Si 1.830 3.985 29.271", "Si -3.951 4.005 30.619", "Si -1.976 3.894 18.361", "Si 3.795 7.759 19.723", "Si -0.062 1.990 21.087", "Si -1.991 9.704 22.449", "Si -5.849 3.933 23.812", "Si -0.077 7.800 25.173", "Si -0.085 9.729 26.536", "Si 1.838 5.901 27.905", "Si 1.837 7.832 29.271", "Si -3.930 7.855 30.613", "Si -1.977 7.743 18.361", "Si -0.054 3.909 19.724", "Si -0.062 5.839 21.087", "Si -5.839 5.854 22.449", "Si -5.845 7.783 23.812", "Si -3.926 3.949 25.173", "Si -3.934 5.876 26.538", "Si -2.013 2.043 27.897", "Si -2.020 3.966 29.262", "Si 3.757 7.851 30.644", "Si -0.107 5.897 31.981", "Si -5.838 5.937 33.403", "Si -5.864 7.844 34.801", "Si -3.826 4.055 36.268", "Si -3.070 6.035 37.613", "Si -0.129 9.770 31.953", "Si 1.836 5.849 33.313", "Si 1.761 7.781 34.592", "Si -3.884 7.891 36.170", "Se -4.106 9.994 37.312", "Si -3.955 5.949 31.976", "Si -2.090 2.072 33.320", "Si -2.090 4.041 34.632", "Si 3.681 7.986 35.887", "Si -0.756 2.094 37.256", "Si -3.923 9.774 31.993", "Si -2.044 5.981 33.334", "Si -1.997 7.919 34.724", "Si -0.209 3.985 35.986", "Si -0.655 5.878 37.297", "Si -0.096 2.067 32.038", "Si -2.005 9.843 33.384", "Si -5.779 4.055 34.823", "Si -0.074 7.833 36.075", "Si -3.171 2.008 37.307", "Ti -3.284 10.920 39.922", "N -3.292 6.150 39.436", "Ti -4.221 9.034 41.989", "N -4.208 4.224 41.903", "Ti -5.178 7.120 44.028", "N -1.325 10.010 44.074", "Ti -2.264 8.154 39.956", "N -2.250 3.311 39.894", "Ti -3.222 6.120 41.938", "N 0.607 9.050 41.951", "Ti -4.221 4.238 44.022", "N -0.361 7.126 44.064", "Ti 0.596 9.014 39.854", "N 0.641 4.198 39.856", "Ti -0.362 7.102 41.951", "N -0.361 2.294 41.951", "Ti -1.320 5.200 44.054", "N 2.522 8.084 44.080", "Ti 1.608 6.185 39.925", "N -6.130 5.155 39.824", "Ti 0.565 4.195 41.960", "N -3.255 10.958 41.944", "Ti -0.360 2.297 44.061", "N -4.215 9.043 44.079", "Ti -5.232 7.144 39.951", "N -1.354 9.992 39.871", "Ti -6.147 5.178 41.958", "N -2.285 8.072 41.936", "Ti -3.252 10.965 44.051", "N -3.247 6.155 44.038", "Ti -4.286 4.139 39.897", "N -0.351 7.182 39.893", "Ti -1.287 9.997 41.963", "N -1.315 5.196 41.910", "Ti -2.288 8.082 44.029", "N -2.286 3.275 44.060", "Ti -1.162 5.129 39.816", "N 2.516 8.051 39.874", "Ti -2.260 3.278 41.925", "N 1.565 6.153 41.933", "Ti 0.601 9.059 44.075", "N 0.600 4.235 44.073", "Ti -0.328 2.208 39.845", "N -4.220 8.976 39.943", "Ti 2.510 8.121 41.980", "N -5.172 7.099 41.931", "Ti 1.564 6.165 44.052", "N -6.139 5.195 44.066", "Ti -6.138 5.201 46.171", "N -2.290 8.089 46.148", "Ti -3.254 10.986 48.258", "N -3.256 6.174 48.267", "Ti -4.223 9.068 50.373", "N -4.222 4.257 50.372", "Ti -5.188 7.151 52.482", "N -1.338 10.038 52.482", "Ti -6.150 5.226 54.584", "N -2.300 8.113 54.584", "Ti -1.328 10.018 46.181", "N -1.328 5.204 46.153", "Ti -2.293 8.101 48.263", "N -2.295 3.289 48.280", "Ti -3.259 6.179 50.357", "N 0.590 9.068 50.370", "Ti -4.225 4.263 52.482", "N -0.376 7.151 52.482", "Ti -1.338 10.038 54.584", "N -1.338 5.226 54.584", "Ti -2.289 3.289 46.168", "N 1.557 6.168 46.156", "Ti 0.591 9.061 48.252", "N 0.593 4.249 48.276", "Ti -0.372 7.142 50.374", "N -0.371 2.332 50.372", "Ti -1.338 5.226 52.482", "N 2.512 8.113 52.482", "Ti -2.300 3.301 54.584", "N 1.549 6.188 54.584", "Ti 2.520 8.093 46.173", "N -5.177 7.127 46.147", "Ti 1.557 6.175 48.260", "N -6.141 5.212 48.276", "Ti 0.588 4.255 50.368", "N -3.259 10.992 50.372", "Ti -0.376 2.339 52.482", "N -4.225 9.076 52.482", "Ti 2.512 8.113 54.584", "N -5.188 7.151 54.584", "Ti -4.215 9.051 46.169", "N -4.214 4.242 46.144", "Ti -5.184 7.134 48.262", "N -1.332 10.024 48.277", "Ti -6.147 5.219 50.370", "N -2.298 8.106 50.374", "Ti -3.263 11.000 52.482", "N -3.263 6.188 52.482", "Ti -4.225 9.076 54.584", "N -4.225 4.264 54.584", "Ti -3.258 6.168 46.179", "N 0.598 9.056 46.164", "Ti -4.219 4.248 48.261", "N -0.371 7.136 48.279", "Ti -1.333 10.031 50.367", "N -1.335 5.219 50.370", "Ti -2.300 8.113 52.482", "N -2.300 3.301 52.482", "Ti -3.263 6.188 54.584", "N 0.587 9.076 54.584", "Ti -0.369 7.125 46.169", "N -0.367 2.318 46.162", "Ti -1.330 5.212 48.254", "N 2.518 8.099 48.278", "Ti -2.296 3.294 50.376", "N 1.553 6.180 50.372", "Ti 0.587 9.076 52.482", "N 0.587 4.263 52.482", "Ti -0.376 7.151 54.584", "N -0.376 2.339 54.584", "Ti 0.600 4.239 46.177", "N -3.254 10.979 46.156", "Ti -0.370 2.323 48.260", "N -4.218 9.058 48.276", "Ti 2.514 8.108 50.375", "N -5.184 7.143 50.373", "Ti 1.549 6.188 52.482", "N -6.150 5.226 52.482", "Ti 0.587 4.264 54.584", "N -3.263 11.000 54.584"]}, "notes_on_the_results": {"warnings": ["In r²SCAN the segregation energy from Si changes by +0.25 eV at the lower density, so the main value isn't a lone dopant's."]}, "run_times": ["r²SCAN relaxation in our DFT code, 24 runs (253 to 254 atoms): 602 to 1,687 s each on 16 vCPUs (AMD EPYC).", "search of the dopant's sites with the learned potential PET-MAD (253 atoms): 684 s on 16 vCPUs (Intel Xeon).", "r²SCAN single point in our DFT code, 9 runs (2 to 253 atoms): 3 to 206 s each on 16 vCPUs (AMD EPYC).", "r²SCAN single point in our DFT code, 13 runs (253 to 506 atoms): 450 to 1,659 s each on 32 vCPUs (AMD EPYC).", "HSE06 single point in our DFT code, 8 runs (253 atoms): 324 to 537 s each on 32 vCPUs (AMD EPYC).", "r²SCAN relaxation in our DFT code, 4 runs (506 atoms): 905 to 1,059 s each on 32 vCPUs (AMD EPYC).", "run in our DFT code that needed a larger machine, 2 runs (506 atoms): 1,218 to 1,348 s each on 32 vCPUs (AMD EPYC).", "r²SCAN single point in our DFT code, 2 runs (506 atoms): 708 to 1,307 s each on 60 vCPUs (Intel Xeon).", "r²SCAN band edges of a bulk crystal in our DFT code, 2 runs (2 atoms): 5 s each on 16 vCPUs (AMD EPYC).", "HSE06 band edges of a bulk crystal in our DFT code (2 atoms): 7 s on 16 vCPUs (AMD EPYC)."]}